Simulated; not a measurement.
{"formula": "La2PdPt3Al2", "space_group": "P3m1", "property": "electric field gradients and quadrupole couplings", "method": {"name": "r²SCAN", "program": "our DFT code", "known_error": "These runs use's own PAW data, which differ from the ground state's."}, "notes": ["The gradients are for atoms at rest. Vzz is the tensor's principal value of largest size. A coupling is the size of eQVzz/h, for the isotope's tabulated quadrupole moment Q (Stone, IAEA, INDC(NDS)-0833, 2021). A site's number counts its element's sites in the structure's order.", "Spin–orbit coupling is left out, which can move the gradients at and beside Pt. In our tests it moved some heavy elements' by next to nothing, and Bi's in Bi₂Se₃ by over half."], "values": {"sites": {"La1": {"Vzz_1e21_V_per_m2": -11.7, "asymmetry": 0.0, "isotope": "139La", "quadrupole_coupling_size_MHz": 58.5, "highest_NQR_line_MHz": 12.5}, "La2": {"Vzz_1e21_V_per_m2": -10.8, "asymmetry": 0.0, "isotope": "139La", "quadrupole_coupling_size_MHz": 53.8, "highest_NQR_line_MHz": 11.5}, "Pd": {"Vzz_1e21_V_per_m2": 6.71, "asymmetry": 0.0, "isotope": "105Pd", "quadrupole_coupling_size_MHz": 107, "highest_NQR_line_MHz": 32.1}, "Pt1": {"Vzz_1e21_V_per_m2": 16.6, "asymmetry": 0.0, "Vzz_axis": "along c"}, "Pt2": {"Vzz_1e21_V_per_m2": 20.5, "asymmetry": 0.0, "Vzz_axis": "along c"}, "Pt3": {"Vzz_1e21_V_per_m2": 22.4, "asymmetry": 0.0, "Vzz_axis": "along c"}, "Al1": {"Vzz_1e21_V_per_m2": 3.11, "asymmetry": 0.0, "isotope": "27Al", "quadrupole_coupling_size_MHz": 11.0, "highest_NQR_line_MHz": 3.31}, "Al2": {"Vzz_1e21_V_per_m2": 3.5, "asymmetry": 0.0, "isotope": "27Al", "quadrupole_coupling_size_MHz": 12.4, "highest_NQR_line_MHz": 3.72}}}, "structure": {"cell": {"a": 4.367, "c": 10.074}, "sites": [["La", "1a", 0, 0, 0], ["La", "1b", "1/3", "2/3", 0.4954], ["Pd", "1a", 0, 0, 0.6808], ["Pt", "1a", 0, 0, 0.3188], ["Pt", "1b", "1/3", "2/3", 0.1844], ["Pt", "1b", "1/3", "2/3", 0.8074], ["Al", "1c", "2/3", "1/3", 0.2486], ["Al", "1c", "2/3", "1/3", 0.755]], "relaxed_in": "r²SCAN", "starting_structure": "a calculated one from the Open Quantum Materials Database"}, "ground_state": {"method": "r²SCAN", "program": "our DFT code", "energy_above_hull_meV_per_atom": 52, "magnetic_order": "none"}, "notes_on_the_results": {"notes": ["By Löwdin's projections in our DFT code, Pt1's d orbitals hold 9.04 electrons, and dxy + dx²−y² − (dxz + dyz)/2 − dz² is −0.07, with z along the axis of Vzz; Pt2's d orbitals hold 9.05 electrons, and dxy + dx²−y² − (dxz + dyz)/2 − dz² is −0.08, with z along the axis of Vzz; Pt3's d orbitals hold 9.05 electrons, and dxy + dx²−y² − (dxz + dyz)/2 − dz² is −0.08, with z along the axis of Vzz. These counts move charge from anions to cations, so they compare only between sites with like neighbours, and to about 0.03 electron. A positive imbalance makes Vzz more positive, but uneven p orbitals, which aren't counted, often outweigh it.", "The gradient at Pd, Pt1, Pt2 and Pt3 is what is left of large parts that cancel. In our repeats of gradients over 0.3 × 10²¹ V/m² that passed our other checks, our DFT code's and VASP's sizes differed by over a quarter at 3 of 36 sites of Pd.", "At La1, La2, Pd, Al1 and Al2, a coarser mesh of k-points may change the gradient by up to a quarter, or by 0.04 × 10²¹ V/m² where it is small.", "We haven't compared a gradient at Pt1, Pt2 and Pt3 with measurement, so the known error doesn't cover it."]}, "run_times": {"this_property": ["Our DFT code, r²SCAN single point with electric field gradients (8 atoms, 2,888 k-points): 3.9 min on 4 vCPUs (Intel Xeon).", "Our DFT code, r²SCAN single point with electric field gradients on a coarser k-mesh as a check (8 atoms, 1,125 k-points): 94 s on 4 vCPUs (Intel Xeon).", "Our DFT code, r²SCAN single point (8 atoms, 605 k-points): 29 s on 4 vCPUs (AMD EPYC).", "Together these used 24 vCPU-minutes."]}}